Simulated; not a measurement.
{"formula": "CrCoGe", "space_group": "Pnma", "property": "magnetic ground state among collinear orders", "method": {"name": "r²SCAN", "program": "dft", "known_error": "On insulators without a U in our tests, it told rightly whether a magnet has a net moment or is an antiferromagnet in 124 of 135, missed measured ordered moments by 0.4 μB on average, and gave an order to 9 of 22 that really have none. Its competing phases and elements may have used any of our builds. Put on one zero, their energies agreed within 0.13 meV per atom in nine of ten, but about one magnetic run in fifty ended in another state."}, "notes": ["The moments are spins alone, and a site's is that within a sphere whose radius is about 0.4 of its atom's shortest bond."], "caution": "Some of these results are doubtful; see the notes after them.", "values": {"magnetic_order": "antiferromagnetic", "kind_of_order_is_decided_in_this_method": true, "net_moment_μB_per_formula_unit": 0.0, "site_moments_μB": {"Cr": [3.04, -3.04], "Co": [0.43, -0.43]}, "list_of_orders": [{"order": "the ground state's order (spins opposed in all of the Cr–Cr pairs at 3.00 Å, all at 3.35 Å and all at 6.86 Å)", "energy_meV_per_magnetic_atom": -230}, {"order": "spins opposed in all of the Cr–Cr pairs at 3.00 Å, half at 3.35 Å and all at 6.86 Å", "energy_meV_per_magnetic_atom": -201}, {"order": "spins opposed in all of the Cr–Cr pairs at 3.00 Å, half at 3.35 Å and none at 6.86 Å", "energy_meV_per_magnetic_atom": -187}, {"order": "spins opposed in half of the Cr–Cr pairs at 3.00 Å, all at 3.35 Å and half at 6.86 Å", "energy_meV_per_magnetic_atom": -176}, {"order": "parallel spins", "energy_meV_per_magnetic_atom": 0}]}, "structure": {"cell": {"a": 5.996, "b": 3.782, "c": 6.903}, "sites": [["Cr", "4c", 0.02, 0.25, 0.188], ["Co", "4c", 0.1476, 0.25, 0.5596], ["Ge", "4c", 0.2676, 0.25, 0.8784]], "relaxed_in": "r²SCAN", "starting_structure": "a calculated one from the Open Quantum Materials Database"}, "ground_state": {"method": "r²SCAN", "program": "dft", "energy_above_hull_meV_per_atom": 0}, "notes_on_the_results": {"notes": ["By their coarse meshes of k-points, the list's energies can be several meV off.", "Spins are opposed in all of the Cr–Cr pairs at 3.12 Å and in all at 3.22 Å. The spins form alternating (101) layers, 1.7 to 2.8 Å apart.", "This is the lowest state found from 14 collinear starts. The list's distances and energies, per Cr, are from rougher runs with fewer k-points, on the structure relaxed from parallel spins. With the two compared states relaxed and with the full k-points, this state lies 260 meV per Cr below parallel spins. The list leaves out further states, from −166 up.", "Calculated moments can open a gap as narrow as this crystal's in one that is really a metal, as r²SCAN's do in TaSe₂, though a real gap may also be wider."]}}